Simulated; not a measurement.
{"formula": "NbVPd4", "space_group": "C2/m", "property": "altermagnetism and spin splitting", "method": {"name": "r²SCAN", "program": "dft", "known_error": "Its classing of a given order agreed with a second analysis for all 137 antiferromagnets in our tests, so it is as sure as the calculated order and structure."}, "notes": ["The remaining notes are on the crystal's structure and ground state.", "r²SCAN can give a metal moments that are too large, or that the real one lacks, and can choose the wrong order."], "values": {"is_altermagnet": false, "largest_spin_moment_within_a_sphere_μB": 1.59}, "structure": {"cell": {"a": 4.731, "b": 8.39, "c": 4.724, "beta": 105.27}, "sites": [["Nb", "2a", 0, 0, 0], ["V", "2d", 0, 0.5, 0.5], ["Pd", "4g", 0, 0.3373, 0], ["Pd", "4h", 0, 0.1639, 0.5]], "relaxed_in": "r²SCAN", "starting_structure": "a calculated one from the Alexandria database"}, "ground_state": {"method": "r²SCAN", "program": "dft", "energy_above_hull_meV_per_atom": 14, "magnetic_order": "antiferromagnetic"}, "notes_on_the_results": {"notes": ["In the calculated order, spins are parallel out to 4.73 Å, and opposed in all of the V–V pairs at 4.82 Å and in none at 5.74 Å. The real crystal's pattern can be another.", "It isn't an altermagnet, since a translation takes one spin's atoms to the other's, which makes the two spins' bands the same at every k-point. None of the orders that were searched is one."]}}